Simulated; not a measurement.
{"formula": "CsTi3Bi5", "space_group": "P6/mmm", "property": "relaxed structure and ground state", "method": {"name": "HSEsol", "program": "dft", "in_general": "The crystal is relaxed with density functional theory in a plane-wave PAW code, using HSEsol, a hybrid of PBEsol with a quarter of exact exchange at short range, with spin. DFT starts from a learned potential's guess (PET-MAD or PET-OMat) where that lies near the starting structure, and from the starting structure too where the guess goes far. A few collinear magnetic orders are tried wherever a moment survives, and the relaxation keeps the starting symmetry unless such an order lowers it. All this is at 0 K, for perfectly ordered crystals, without zero-point energy, spin–orbit coupling, a Hubbard U or long-range dispersion forces. Here r²SCAN relaxes each crystal first and searches its magnetic orders. HSEsol then relaxes it again on a coarser k-mesh, and its energy is corrected to the usual mesh by the change that r²SCAN shows between the two. In HSE06, where we tested it, that leaves an error of about 2 meV per atom in an insulator, and up to 20 in a metal. Where both functionals give a crystal no moments and a gap of over 0.15 eV, and r²SCAN shows that the coarser mesh displaces its structure, that is corrected in the same way.", "caveats": ["HSEsol keeps HSE06's screening length, which HSE06's authors chose partly by its agreement with 13 solids' measured band gaps."]}, "notes": ["HSEsol began from r²SCAN's result, and ran on a coarser k-mesh. Its energy is corrected to the usual mesh by the change that r²SCAN shows between the two, which in a metal leaves it uncertain by 5 to 20 meV per atom."], "structure": {"cell": {"a": 5.701, "c": 9.602}, "sites": [["Cs", "1a", 0, 0, 0], ["Ti", "3g", 0.5, 0, 0.5], ["Bi", "1b", 0, 0, 0.5], ["Bi", "4h", "1/3", "2/3", 0.2484]], "relaxed_in": "HSEsol", "starting_structure": "a calculated one from the Open Quantum Materials Database", "before_relaxation": {"space_group": "P6/mmm", "cell": {"a": 5.799, "c": 9.372}, "sites": [["Cs", "1a", 0, 0, 0], ["Ti", "3g", 0.5, 0, 0.5], ["Bi", "1b", 0, 0, 0.5], ["Bi", "4h", "1/3", "2/3", 0.2387]]}}, "values": {"volume_Å3_per_atom": 30.03, "density_g_per_cm3": 8.12, "formation_energy_eV_per_atom": -0.388, "band_gap_eV": 0.0, "magnetic_order": "ferromagnetic", "net_spin_moment_μB_per_formula_unit": 0.3, "largest_atomic_spin_moment_μB": 0.08}, "notes_on_the_results": {"notes": ["Relaxed CsTi₃Bi₅: space group P6/mmm, 9 atoms in the primitive cell, 30.03 Å³ per atom, 8.12 g/cm³", "Neighbours: Cs has 14 Bi (12 at 4.07 and 2 at 4.80 Å). Ti has 4 Ti at 2.85 Å and 6 Bi (2 at 2.85 and 4 at 2.92 Å). Bi1 has 6 Ti at 2.85 Å, 12 Bi at 4.08 Å and 2 Cs at 4.80 Å. Bi2 has 3 Ti at 2.92 Å, 3 Bi at 3.29 Å and 3 Cs at 4.07 Å.", "Formation energy: −0.388 eV per atom, from bcc Cs (space group Im-3m), ω-Ti (space group P6/mmm, ferrimagnetic in the lowest state that our search found in HSEsol, unlike the real metal; HSEsol puts this form 27 meV per atom lower than hcp Ti) and rhombohedral Bi (space group R-3m).", "Magnetism: ferromagnetic, with a net moment of 0.30 μB per formula unit (μ₀M = 0.013 T). The moments within atomic spheres, whose radii are about 0.4 of each atom's shortest bond and so grow with it, are Ti 0.08 μB. r²SCAN gives smaller moments or none. These came from a start with parallel high spins in HSEsol, which ended 1 meV per atom below its run from r²SCAN's state, before any atom moved. Opposed spins of that size weren't tried, so they may lie lower.", "r²SCAN had relaxed the crystal to 31.60 Å³ per atom.", "Band gap (HSEsol): none, so it is a metal."]}, "run_times": {"this_calculation": ["The learned potential PET-MAD, first guess at the structure, which DFT may not use (9 atoms): 19 s on 4 vCPUs (AMD EPYC).", "r²SCAN single point, 14 runs: from 8 s (9 atoms, 144 k-points, light settings) to 47 s (9 atoms, 405 k-points, spin-polarised) on 4 vCPUs, summing to 4.6 min.", "r²SCAN single point, 2 runs (18 atoms, 72 k-points, spin-polarised, light settings): 15 to 20 s each on 16 vCPUs (AMD EPYC).", "r²SCAN relaxation (9 atoms, 196 k-points, 5 steps): 8 s on 16 vCPUs (AMD EPYC).", "HSEsol single point, 3 runs (9 atoms, 75 k-points): from 87 s to 6.0 min (spin-polarised) on 16 vCPUs (Intel Xeon), summing to 12 min.", "HSEsol relaxation, 2 runs (9 atoms, 75 k-points, 6 steps): 5.2 min and 7.2 min (spin-polarised) on 16 vCPUs.", "Together these used 7.1 vCPU-hours."]}}